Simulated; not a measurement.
{"formula": "Ni2Pd4Cu3", "space_group": "C2/m", "property": "magnetic ground state among collinear orders", "method": {"name": "r²SCAN", "program": "dft", "known_error": "On metals of V to Ni other than oxides and halides in our tests, it told rightly whether a magnet has a net moment or is an antiferromagnet in 82 of 96, made strong magnets' net moments 14% too large on average, and gave moments to 13 of 22 that have no magnetic order. Its competing phases and elements may have used any of our builds. Put on one zero, their energies agreed within 0.13 meV per atom in nine of ten, but about one magnetic run in fifty ended in another state."}, "notes": ["The moments are spins alone, and a site's is that within a sphere whose radius is about 0.4 of its atom's shortest bond.", "A label such as Pd1 counts that element's sites, in the structure's order.", "Moments that are too large can reverse the polarisation's sign, as they do in iron.", "In our tests r²SCAN made most magnetic metals' net moments too large, a few by over half. A weak moment can be several times too large, and even a large one may not be real."], "caution": "Some of these results are doubtful; see the notes after them.", "structure": {"cell": {"a": 11.286, "b": 3.723, "c": 5.875, "beta": 109.13}, "sites": [["Ni", "4i", 0.3293, 0, 0.9998], ["Pd", "4i", 0.2244, 0, 0.32], ["Pd", "4i", 0.4525, 0, 0.6827], ["Cu", "2a", 0, 0, 0], ["Cu", "4i", 0.1118, 0, 0.6744]], "relaxed_in": "r²SCAN", "starting_structure": "a calculated one from the Alexandria database"}, "values": {"magnetic_order": "ferromagnetic", "kind_of_order_is_decided_in_this_method": false, "net_moment_μB_per_formula_unit": 2.27, "magnetisation_T": 0.23, "site_moments_μB": {"Ni": 0.91, "Pd1": 0.16, "Pd2": 0.12, "Cu2": 0.03}, "spin_polarisation_at_fermi_level_percent": -57, "list_of_orders": [{"order": "parallel spins", "energy_meV_per_magnetic_atom": 0}, {"order": "spins opposed in none of the Ni–Ni pairs at 2.58 Å, none at 3.85 Å and all at 5.84 Å", "energy_meV_per_magnetic_atom": 3.8}, {"order": "spins opposed in none of the Ni–Ni pairs at 2.58 Å, all at 3.85 Å and none at 5.84 Å", "energy_meV_per_magnetic_atom": 8.5}, {"order": "spins opposed in 1/4 of the Ni–Ni pairs at 2.58 Å, half at 3.85 Å and 1/4 at 5.84 Å", "energy_meV_per_magnetic_atom": 14.0}, {"order": "spins opposed in all of the Ni–Ni pairs at 2.58 Å, none at 3.85 Å and all at 5.84 Å", "energy_meV_per_magnetic_atom": 22}]}, "ground_state": {"method": "r²SCAN", "program": "dft", "energy_above_hull_meV_per_atom": 63}, "notes_on_the_results": {"notes": ["By their coarse meshes of k-points, the list's energies can be several meV off.", "The polarisation is averaged over about 0.1 eV, and is negative since it favours the minority spin.", "The magnetic order is undecided, since the lowest states are too close to rank with confidence. One of them has opposed spins and no net moment, and the values are for another.", "This is the lowest state found from 14 collinear starts. The list's distances and energies, per Ni, are from rougher runs with fewer k-points, on the structure relaxed from parallel spins. With the two compared states relaxed and with the full k-points, the best other state lies 2.1 meV per Ni higher. The list leaves out further states, from +18.6 up."]}}